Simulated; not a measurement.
{"capacitor": "A film of polar (Pca2₁) Hf₀.₅Zr₀.₅O₂ (001), 8 cation planes thick, at the polar bulk's lattice, between Ti-ended TiB₂(0001) electrodes", "model": "It's a periodic stack at 0 K, which starts as one domain with abrupt, coherent interfaces, though the search may move their outermost anions. One slab of the electrode joins the film's top to the next image's bottom, which shorts the capacitor. The cell's area is 79.2 Å², each plane has 6 of the film's cations, and the electrodes are strained onto it. The alloy is one ordered arrangement, with the same composition in every layer, so its gap can differ from a random alloy's. Unless a change is named, the film starts stoichiometric, with each face ending in half of a plane of O, one for each outermost cation. Polarisation is counted from the cubic fluorite's, with every O kept between its two planes of cations.", "method": "Plane-wave PAW DFT in VASP 6.6.1 at 520 eV, with 2 irreducible k-points, Gaussian smearing of 0.15 eV and no spin. For each face the learned potential PET-MAD proposed structures, from a basin-hopping search of the registry and the outermost atoms' places, at one orientation of the electrode. Where it found several low ones, they were ranked by three DFT steps each, in a film of 6 cation planes whose middle was held as in the bulk. The whole stack's atoms and its third cell vector were then relaxed in r²SCAN+rVV10, with PET-MAD proposing the steps. Every other method is a single point on that structure. A barrier is the distance from the Fermi level to the film's band edge, extrapolated to its outermost cations along the straight line of the electrostatic potential at its middle's atoms, whose slope is the field. In a polar (001) fluorite that line is fitted with a tail from each face, which falls to 31% a plane, so its field is the one that the middle would have without the faces' distortions. r²SCAN+rVV10's edges are those of a crystal that repeats the film's middle, on a Γ-centred mesh and without spin–orbit coupling. Each other method's edges are those, moved by its difference from r²SCAN+rVV10 in the bulk. r²SCAN+rVV10, PBEsol, LDA and RPBE, whose gaps are too small, are each self-consistent in the whole stack, as is TASK, whose gap is wider. The values with HSE06's edges keep r²SCAN+rVV10's potential and Fermi level in the stack. The polarisation is the Berry phase of the crystal that repeats the middle, and the displacement field adds the electrons' response to the film's field, by PBEsol's optical permittivity. A layer's offset is null where it lacks a fifth or more of the bulk's anions. A contact is a pair within 1.2 times the sum of its covalent radii, and isn't a bond where anions lie between two metals.", "known_errors": "These ideal interfaces miss our marks against measured ones, which are rough, oxidised and full of defects. Our 52 barriers with HSE06's edges are a mean of 0.6 eV (28%) off, counting three that we couldn't calculate as wholly wrong, and their changes between electrodes 0.47 eV (94%), with 71% of signs right. In GaN the Fermi level always came out too near the valence band, by up to 1.2 eV. In our own tests, HSE06 in the whole stack differed from its edges alone by a mean of 0.15 eV, and by up to 0.7 (25%). An electrode twice as thick moved two stacks' barriers by up to 0.07 eV (3%), and Quantum ESPRESSO matched VASP's PBEsol barriers to a mean of 0.01 eV (under 1%). The barriers' changes on switching also miss our mark. Eight are a mean of 0.7 eV (130%) from measured ones, which is worse than guessing no change. SrRuO₃'s screening length on BaTiO₃ is 2.1 and 3.4 times two measured ones. An electrode twice as thick moved two stacks' changes by 0.05 eV (14 and 10%). Faces of nearly the same energy can have very different barriers, and the search can miss a lower one. Between HfO₂, Hf₀.₅Zr₀.₅O₂ and ZrO₂ on one electrode, beyond the usual shift between those films, 30% of the barriers differed by over 0.25 eV (14% of their mean), and the worst by 2.5 eV, which can reverse the change on switching. So such a difference may come from the face that was found, and not from the film or electrode.", "numerical_checks": "The relaxation took 12 DFT points, and left a largest force of 0.049 eV/Å. With the faces' tails fitted, r²SCAN+rVV10's voltage across the film, as the top's barrier less the bottom's, is -0.70 V, where a plain line gives -0.60. A single point with spin ended with moments of up to 0.22 µB, on Zr, and an energy 0.092 eV a cell lower. A finer k-mesh moves PBEsol's barriers by up to 0.012 eV (0.3% of its gap), and the voltage across the film from -0.564 to -0.577 V (by 2%). Spin moves r²SCAN+rVV10's barriers by up to 0.027 eV (0.6% of its gap), and the voltage across the film from -0.697 to -0.736 V (by 5%).", "doubts": ["Some of these results are doubtful; see the notes after them."], "the_film's_bulk": {"lattice": "stress-free", "atoms_in_its_cell": 12, "that_cell's_r²SCAN+rVV10_edges_A": [5.245, 5.035, 5.057], "angles_deg": [90.0, 90.0, 90.0], "gaps_eV": {"r²SCAN+rVV10": 4.59, "PBEsol": 4.03, "LDA": 3.97, "RPBE": 4.14, "TASK": 5.33, "HSE06": 5.75}, "the_polar_phase's_r²SCAN+rVV10_polarisation_across_the_film_uC_per_cm2": 54.7, "its_PBEsol_optical_permittivity": 5.22}, "the_electrodes": {"crystal": "AlB₂-type TiB₂", "face": "Ti-ended TiB₂(0001)", "r²SCAN+rVV10_bulk_a_b_c_A": [3.023, 3.023, 3.215], "principal_strains_to_fit_the_film_percent": [0.2, -0.1], "atomic_planes": 7, "atoms_in_its_first_plane": {"Ti": 10}}, "on_switching": {"about": "The downward state is the upward one inverted. Each polarity has its own lowest interfaces, so these include any change in their bonding or registry, which a real electrode may not follow. The effective screening length is ε₀ times the barrier's change over the displacement field's, and is negative where that bonding outweighs the imperfect screening.", "either_electrode": {"electron_barrier_with_the_polarisation_pointing_away_less_towards_it_eV": {"r²SCAN+rVV10": 0.7, "PBEsol": 0.56, "LDA": 0.53, "RPBE": 0.64, "TASK": 0.99, "the_methods_agree_in_sign": "yes", "PBEsol_on_a_finer_k-mesh": 0.58, "r²SCAN+rVV10_with_spin": 0.74}, "r²SCAN+rVV10_effective_screening_length_A": 0.067}}, "polarised_upwards": {"outcome": "It stays polar, with 88% of the bulk's polarisation across its middle.", "between_the_outermost_cation_planes_A": 17.49, "barriers_at_the_bottom_and_top_eV": {"HSE06's edges on r²SCAN+rVV10's line-up": {"for_electrons": [1.26, 0.56], "for_holes": [4.49, 5.19]}, "r²SCAN+rVV10": {"for_electrons": [0.83, 0.14], "for_holes": [3.75, 4.45]}, "PBEsol": {"for_electrons": [0.71, 0.15], "for_holes": [3.31, 3.87]}, "LDA": {"for_electrons": [0.68, 0.15], "for_holes": [3.28, 3.82]}, "RPBE": {"for_electrons": [0.75, 0.11], "for_holes": [3.38, 4.03]}, "TASK": {"for_electrons": [1.0, 0.02], "for_holes": [4.31, 5.3]}, "PBEsol_on_a_finer_k-mesh": {"for_electrons": [0.73, 0.15], "for_holes": [3.29, 3.87]}, "r²SCAN+rVV10_with_spin": {"for_electrons": [0.85, 0.11], "for_holes": [3.74, 4.48]}}, "upward_field_in_the_film_MV_per_cm": {"r²SCAN+rVV10": -4.0, "PBEsol": -3.2, "LDA": -3.0, "RPBE": -3.7, "TASK": -5.6}, "r²SCAN+rVV10_in_the_middle": {"upward_polarisation_of_its_structure_at_no_field_uC_per_cm2": 48.2, "upward_displacement_field_uC_per_cm2": 46.4, "strain_across_the_film_percent": 0.2}, "r²SCAN+rVV10_cation_planes_from_the_bottom": {"height_A": [0.0, 2.49, 5.03, 7.57, 10.1, 12.63, 15.18, 17.49], "cations'_offset_above_their_layer's_anions_A": [null, 0.25, 0.26, 0.26, 0.26, 0.25, 0.22, null], "that_offset_in_the_bulk_A": [0.29, 0.29, 0.29, 0.29, 0.29, 0.29, 0.29, 0.29], "states_at_the_Fermi_level_per_eV_and_cation": [0.13, 0.011, 0.0017, 0.0025, 0.015, 0.16, 0.24, 0.46], "nearest_phase_of_each_pair_of_neighbouring_layers": ["polar upwards", "polar upwards", "polar upwards", "polar upwards", "polar upwards", "polar upwards", "polar upwards, but distorted"], "cations'_mean_Bader_charge_e": [2.21, 2.67, 2.67, 2.67, 2.67, 2.65, 2.62, 1.89]}, "r²SCAN+rVV10_interfaces": {"bottom": {"outermost_cations_to_the_electrode's_first_plane_A": 2.8, "that_plane's_buckling_A": 0.11, "outermost_non-metals'_heights_beyond_those_cations_A": {"O": [1.39, 1.4, 1.53, 1.55, 1.59, 1.61]}, "contacts_from_the_film_to_the_electrode": [{"pair": "O–Ti", "per_nm2": 22.7, "shortest_and_mean_A": [2.05, 2.16]}, {"pair": "Zr–Ti", "per_nm2": 13.9, "shortest_and_mean_A": [2.99, 3.48]}, {"pair": "Hf–Ti", "per_nm2": 11.4, "shortest_and_mean_A": [3.01, 3.38]}], "Bader_charge_of_the_electrode's_nearer_half_e_per_nm2": 5.93, "outermost_non-metals'_mean_Bader_charges_e": {"O": -1.4}, "search": "PET-MAD relaxed 192 structures, and DFT tried 4. In J/m² over the chosen one they had 0.00, 0.04, 0.09, 0.31 in r²SCAN+rVV10, roughly, and 0.00, 0.04, 0.05, 0.23 on PET-MAD."}, "top": {"outermost_cations_to_the_electrode's_first_plane_A": 2.59, "that_plane's_buckling_A": 0.18, "outermost_non-metals'_heights_beyond_those_cations_A": {"O": [1.06, 1.12, 1.18, 1.2, 1.49, 1.51]}, "contacts_from_the_film_to_the_electrode": [{"pair": "O–Ti", "per_nm2": 22.7, "shortest_and_mean_A": [1.99, 2.21]}, {"pair": "Hf–Ti", "per_nm2": 13.9, "shortest_and_mean_A": [2.87, 3.33]}, {"pair": "Zr–Ti", "per_nm2": 13.9, "shortest_and_mean_A": [2.89, 3.27]}], "the_film_is_reconstructed_here": "Its atoms under the outermost cations lie up to 0.7 Å from the bulk's sites.", "Bader_charge_of_the_electrode's_nearer_half_e_per_nm2": 5.63, "outermost_non-metals'_mean_Bader_charges_e": {"O": -1.39}, "search": "PET-MAD relaxed 192 structures, and DFT tried 4. In J/m² over the chosen one they had 0.00, 0.03, 0.04, 0.09 in r²SCAN+rVV10, roughly, and 0.00, 0.05, 0.05, 0.42 on PET-MAD."}}, "r²SCAN+rVV10_structure": {"formula": "O96Hf24Zr24Ti40B60", "cell_A": [[5.245, 0.0, 0.0], [0.005, 15.105, 0.0], [1.701, 5.615, 32.44]], "only_these_atoms_are_printed": "those from 0.7 Å inside the outermost cations' planes to 3.7 Å outside", "atoms_x_y_z_A": "Ti 1.72 12.05 -2.85; Ti 1.79 3.04 -2.85; Ti 4.34 10.58 -2.84; Ti 4.41 4.46 -2.84; Ti 4.31 1.52 -2.79; Ti 4.39 13.54 -2.78; Ti 1.77 9.10 -2.77; Ti 1.69 5.99 -2.77; Ti 1.68 15.06 -2.75; Ti 4.31 7.56 -2.74; O 3.49 12.05 -1.61; O 0.86 10.57 -1.59; O 3.56 3.13 -1.55; O 0.93 4.36 -1.53; O 0.89 13.54 -1.40; O 3.56 9.10 -1.39; Zr 2.50 7.60 -0.06; Hf 5.12 15.01 -0.05; Zr 2.38 12.62 0.01; Zr 2.43 2.47 0.02; Hf 5.02 9.99 0.03; Hf 5.08 5.04 0.04; Hf 5.08 12.32 17.42; Hf 4.89 2.48 17.46; Zr 2.48 0.31 17.47; Hf 4.96 7.44 17.47; Zr 2.22 5.18 17.52; Zr 2.40 9.99 17.63; O 0.30 5.70 18.55; O 4.24 10.49 18.62; O 1.48 11.71 18.67; O 4.21 0.88 18.69; O 4.28 13.21 18.99; O 1.63 14.53 19.00; Ti 3.41 2.51 20.02; Ti 3.47 8.67 20.04; Ti 0.80 4.14 20.04; Ti 3.56 5.61 20.04; Ti 0.74 10.18 20.05; Ti 0.88 7.09 20.07; Ti 0.73 1.00 20.10; Ti 3.40 11.68 20.13; Ti 3.43 14.64 20.19; Ti 0.81 13.16 20.20"}}, "notes_on_the_results": {"doubts": ["In this stack, in r²SCAN+rVV10 a band edge at a face is within 0.3 eV of the Fermi level or past it, so carriers may spill into the film and screen it more than they would with the true gap.", "In this stack, the top face's electron barrier hardly rises from PBEsol to r²SCAN+rVV10, though the gap does, so electrons in the film probably pin it, and its value with HSE06's edges may be too high."]}, "run_times": ["r²SCAN+rVV10 relaxation of the film's bulk crystal in VASP (12 atoms): 974 s on 32 vCPUs (AMD EPYC).", "r²SCAN+rVV10, PBEsol, LDA, RPBE, TASK band edges of the film's bulk crystal in VASP (12 atoms): 110 s on 32 vCPUs (AMD EPYC).", "HSE06 band edges of the film's bulk crystal in VASP (12 atoms): 2,856 s on 32 vCPUs (AMD EPYC).", "r²SCAN+rVV10 Berry phases and PBEsol optical permittivity of the film's bulk crystal in VASP (12 atoms): 1,084 s on 32 vCPUs (AMD EPYC).", "r²SCAN+rVV10 relaxation of an electrode's bulk crystal in VASP (3 atoms): 195 s on 16 vCPUs (AMD EPYC).", "search for an interface's structure with the learned potential PET-MAD, 2 runs (172 atoms): 705 to 925 s each on 32 vCPUs (AMD EPYC, Intel Xeon).", "first relaxation of a capacitor with the learned potential PET-MAD, 8 runs (208 to 244 atoms): 15 to 25 s each on 8 vCPUs (AMD EPYC, Intel Xeon).", "r²SCAN+rVV10 relaxation of a capacitor in VASP, with steps from PET-MAD, 8 runs (208 to 244 atoms): 2,864 to 8,499 s each on 32 vCPUs (AMD EPYC).", "r²SCAN+rVV10 single point of a capacitor in VASP, with Bader charges by critic2 (244 atoms): 1,865 s on 32 vCPUs (Intel Xeon).", "PBEsol, LDA, RPBE single points of a capacitor in VASP (244 atoms): 4,031 s on 32 vCPUs (AMD EPYC).", "PBEsol single point of a capacitor in VASP (244 atoms): 3,076 s on 32 vCPUs (AMD EPYC).", "r²SCAN+rVV10 single point of a capacitor with spin in VASP (244 atoms): 18,470 s on 32 vCPUs (AMD EPYC).", "TASK single point of a capacitor in VASP (244 atoms): 1,982 s on 32 vCPUs (AMD EPYC).", "r²SCAN+rVV10 band edges and Berry phase of a crystal that repeats the film's middle in VASP (12 atoms): 73 s on 32 vCPUs (AMD EPYC)."]}